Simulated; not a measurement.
{"formula": "Sc2Zr", "space_group": "R32", "property": "Bader charges", "method": {"name": "r²SCAN, with Bader's analysis of the density", "program": "our DFT code", "known_error": "In our tests on over 100 crystals, our DFT code's and VASP's mean charges of an element differed by 0.01 e in the median, and by about 0.3 e at most, in perchlorates, where our DFT code's match a calculation with all the electrons."}, "notes": ["Sites are numbered by element in the order of the structure's list, and are given only where an element's atoms differ by 0.05 e or more.", "A Bader charge is not an oxidation state: in a salt it's usually smaller, and in an alloy it also counts how the atoms share the space.", "Our own script averages the atoms' charges, and gives any maximum of the density on a bond between two like atoms of a non-metal or metalloid to those atoms.", "Electrons between the atoms, as in an electride, count as an atom's unless the density has a maximum there."], "caution": "The crystal's structure or ground state is in some doubt; see the notes after the results.", "structure": {"cell": {"a": 5.693, "c": 15.522}, "sites": [["Sc", "3a", 0, 0, 0], ["Sc", "9e", 0.6715, 0, 0.5], ["Zr", "6c", 0, 0, 0.3312]], "relaxed_in": "r²SCAN", "starting_structure": "a calculated one from the Alexandria database"}, "values": {"mean_charges_e": {"Sc": 0.91, "Zr": -1.82}, "charges_of_unlike_sites_e": {"Sc1": 0.96, "Sc2": 0.89}, "mean_basin_volumes_Å3": {"Sc": 16.6, "Zr": 39.4}}, "ground_state": {"method": "r²SCAN", "program": "our DFT code", "energy_above_hull_meV_per_atom": 20, "magnetic_order": "ferrimagnetic"}, "notes_on_the_results": {"notes": ["The remaining notes are on the crystal's structure and ground state.", "Another structure of this formula, one from the Materials Project in space group C2/m, lies 15 meV per atom below the crystal.", "DFT often gives a metal weak moments that the real one lacks, so this one's may not be real."]}, "run_times": {"this_property": ["Our DFT code, r²SCAN single point with Bader charges (6 atoms, 9×9×9 k-mesh, spin-polarised): 2.5 min on 4 vCPUs (Intel Xeon)."]}}